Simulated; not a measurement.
{"formula": "C12H8MnN8", "space_group": "P2_1", "property": "electric field gradients and quadrupole couplings", "method": {"name": "r²SCAN+rVV10", "program": "dft", "known_error": "In our tests on 74 crystals, none a known magnet or with a U, 83 quadrupole couplings lay typically 10% from the measured ones, but small ones can be far off, and in four salts with nearly degenerate d orbitals Fe's Mössbauer splittings were mostly 1.6 to 3 times too large."}, "notes": ["The gradients are for atoms at rest. Vzz is the tensor's principal value of largest size. A coupling is the size of eQVzz/h, for the isotope's tabulated quadrupole moment Q (Stone, IAEA, INDC(NDS)-0833, 2021). A site's number counts its element's sites in the structure's order.", "The gradients are those of the magnetic state, whose order, uneven filling of the orbitals or slight distortion can give a site a gradient or an asymmetry that the structure's symmetry forbids. Where it makes a site's atoms differ, the largest is given. An NQR line leaves out the hyperfine field of that order, which would split it.", "Our tests had no ²H, and no ¹⁴N in a molecule. Where water or a CH₃, NH₃ or NH₄ group turns, a measured coupling is an average, and can be far smaller.", "The remaining notes are on the crystal's structure and ground state.", "r²SCAN makes azides too stable beside N₂. So an azide can seem stable though the real one would release energy by giving off N₂.", "Without a U, the gap in r²SCAN+rVV10 of a compound with moments on an open d shell can be several times too narrow.", "r²SCAN+rVV10 can choose the wrong magnetic order, or give one to a crystal that really has none."], "caution": "Some of these results are doubtful; see the notes after them.", "values": {"sites": {"Mn": {"Vzz_1e21_V_per_m2": -1.83, "asymmetry": 0.6, "Vzz_axis": "at 34° to its shortest bond (to N)", "isotope": "55Mn", "quadrupole_coupling_size_MHz": 14.6, "highest_NQR_line_MHz": 4.12}, "C1": {"Vzz_1e21_V_per_m2": -1.35, "asymmetry": 0.63}, "C2": {"Vzz_1e21_V_per_m2": 2.51, "asymmetry": 0.76}, "C3": {"Vzz_1e21_V_per_m2": 2.78, "asymmetry": 0.15}, "C4": {"Vzz_1e21_V_per_m2": -1.33, "asymmetry": 0.62}, "C5": {"Vzz_1e21_V_per_m2": 4.0, "asymmetry": 0.05}, "C6": {"Vzz_1e21_V_per_m2": 2.54, "asymmetry": 0.7}, "C7": {"Vzz_1e21_V_per_m2": 3.28, "asymmetry": 0.74}, "C8": {"Vzz_1e21_V_per_m2": 2.89, "asymmetry": 0.09}, "C9": {"Vzz_1e21_V_per_m2": 2.68, "asymmetry": 0.11}, "C10": {"Vzz_1e21_V_per_m2": 3.51, "asymmetry": 0.74}, "C11": {"Vzz_1e21_V_per_m2": 3.65, "asymmetry": 0.14}, "C12": {"Vzz_1e21_V_per_m2": 2.85, "asymmetry": 0.09}, "N1": {"Vzz_1e21_V_per_m2": -6.94, "asymmetry": 0.82, "isotope": "14N", "quadrupole_coupling_size_MHz": 3.43, "highest_NQR_line_MHz": 3.28}, "N2": {"Vzz_1e21_V_per_m2": -7.43, "asymmetry": 0.11, "isotope": "14N", "quadrupole_coupling_size_MHz": 3.67, "highest_NQR_line_MHz": 2.86}, "N3": {"Vzz_1e21_V_per_m2": -6.81, "asymmetry": 0.84, "isotope": "14N", "quadrupole_coupling_size_MHz": 3.36, "highest_NQR_line_MHz": 3.23}, "N4": {"Vzz_1e21_V_per_m2": -7.51, "asymmetry": 0.11, "isotope": "14N", "quadrupole_coupling_size_MHz": 3.71, "highest_NQR_line_MHz": 2.88}, "N5": {"Vzz_1e21_V_per_m2": -7.62, "asymmetry": 0.14, "isotope": "14N", "quadrupole_coupling_size_MHz": 3.77, "highest_NQR_line_MHz": 2.95}, "N6": {"Vzz_1e21_V_per_m2": 4.15, "asymmetry": 0.27, "isotope": "14N", "quadrupole_coupling_size_MHz": 2.05, "highest_NQR_line_MHz": 1.68}, "N7": {"Vzz_1e21_V_per_m2": 4.55, "asymmetry": 0.07, "isotope": "14N", "quadrupole_coupling_size_MHz": 2.25, "highest_NQR_line_MHz": 1.73}, "N8": {"Vzz_1e21_V_per_m2": -0.85, "asymmetry": 0.07, "isotope": "14N", "quadrupole_coupling_size_MHz": 0.419, "highest_NQR_line_MHz": 0.321}, "H1": {"Vzz_1e21_V_per_m2": 2.88, "asymmetry": 0.05, "isotope": "2H", "quadrupole_coupling_size_MHz": 0.199, "highest_NQR_line_MHz": 0.151}, "H2": {"Vzz_1e21_V_per_m2": 2.72, "asymmetry": 0.03, "isotope": "2H", "quadrupole_coupling_size_MHz": 0.188, "highest_NQR_line_MHz": 0.142}, "H3": {"Vzz_1e21_V_per_m2": 2.9, "asymmetry": 0.05, "isotope": "2H", "quadrupole_coupling_size_MHz": 0.2, "highest_NQR_line_MHz": 0.153}, "H4": {"Vzz_1e21_V_per_m2": 2.77, "asymmetry": 0.07, "isotope": "2H", "quadrupole_coupling_size_MHz": 0.192, "highest_NQR_line_MHz": 0.147}, "H5": {"Vzz_1e21_V_per_m2": 2.88, "asymmetry": 0.07, "isotope": "2H", "quadrupole_coupling_size_MHz": 0.199, "highest_NQR_line_MHz": 0.153}, "H6": {"Vzz_1e21_V_per_m2": 2.8, "asymmetry": 0.06, "isotope": "2H", "quadrupole_coupling_size_MHz": 0.193, "highest_NQR_line_MHz": 0.148}, "H7": {"Vzz_1e21_V_per_m2": 2.85, "asymmetry": 0.04, "isotope": "2H", "quadrupole_coupling_size_MHz": 0.197, "highest_NQR_line_MHz": 0.15}, "H8": {"Vzz_1e21_V_per_m2": 2.93, "asymmetry": 0.05, "isotope": "2H", "quadrupole_coupling_size_MHz": 0.202, "highest_NQR_line_MHz": 0.154}}}, "structure": {"cell": {"a": 8.477, "b": 6.521, "c": 11.744, "beta": 111.3}, "sites": [["Mn", "2a", 0.2098, -0.003, 0.0222], ["C", "2a", 0.0094, 0.1341, 0.7673], ["C", "2a", 0.0959, 0.9554, 0.7445], ["C", "2a", 0.1057, 0.9123, 0.6312], ["C", "2a", 0.1282, 0.9022, 0.2449], ["C", "2a", 0.1883, 0.7352, 0.618], ["C", "2a", 0.2258, 0.0896, 0.2834], ["C", "2a", 0.2391, 0.6578, 0.827], ["C", "2a", 0.2537, 0.6035, 0.7169], ["C", "2a", 0.2775, 0.1661, 0.4021], ["C", "2a", 0.3435, 0.365, 0.2198], ["C", "2a", 0.3646, 0.3509, 0.4279], ["C", "2a", 0.3964, 0.4538, 0.335], ["N", "2a", 0.0086, 0.1679, 0.8801], ["N", "2a", 0.0751, 0.777, 0.3143], ["N", "2a", 0.0791, 0.8416, 0.1276], ["N", "2a", 0.1654, 0.8311, 0.842], ["N", "2a", 0.2614, 0.1867, 0.1943], ["N", "2a", 0.3817, 0.2097, 0.9818], ["N", "2a", 0.425, 0.7921, 0.1122], ["N", "2a", 0.4772, 0.2485, 0.9339], ["H", "2a", 0.0479, 1.0157, 0.5553], ["H", "2a", 0.1977, 0.7025, 0.5301], ["H", "2a", 0.2479, 0.0812, 0.471], ["H", "2a", 0.2865, 0.5587, 0.9063], ["H", "2a", 0.317, 0.4618, 0.7111], ["H", "2a", 0.3675, 0.4388, 0.1451], ["H", "2a", 0.4065, 0.4152, 0.5194], ["H", "2a", 0.46, 0.6008, 0.3494]], "relaxed_in": "r²SCAN+rVV10", "starting_structure": "a measured one from the Crystallography Open Database"}, "ground_state": {"method": "r²SCAN+rVV10", "program": "dft", "energy_above_hull_meV_per_atom": 234, "magnetic_order": "antiferromagnetic"}, "notes_on_the_results": {"notes": ["By Löwdin's projections, Mn's d orbitals hold 5.22 electrons, and dxy + dx²−y² − (dxz + dyz)/2 − dz² is −0.01, with z along the axis of Vzz. These counts move charge from anions to cations, so they compare only between sites with like neighbours, and to about 0.03 electron. A positive imbalance makes Vzz more positive, but uneven p orbitals, which aren't counted, often outweigh it.", "Where the asymmetry is near 1, Vzz's sign and axis say little.", "The remaining notes are on the crystal's structure and ground state.", "Its volume ends 5% smaller than in the measured structure from which it began. The calculation leaves out thermal and zero-point expansion."]}, "run_times": {"this_property": ["r²SCAN+rVV10 single point with electric field gradients (58 atoms, 72 k-points, spin-polarised): 3.3 min on 16 vCPUs (AMD EPYC).", "r²SCAN+rVV10 single point (58 atoms, 72 k-points, spin-polarised): 3.4 min on 16 vCPUs (AMD EPYC).", "Together these used 1.8 vCPU-hours."]}}